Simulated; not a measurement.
{"formula": "CoNiPd2", "space_group": "P4/mmm", "property": "relaxed structure and formation energy", "method": {"name": "r²SCAN", "program": "dft", "known_error": "On magnetic metals in our tests, it missed measured formation enthalpies by 0.08 eV per atom and volumes by 2% on average. Its competing phases and elements may have used any of our builds. Put on one zero, their energies agreed within 0.13 meV per atom in nine of ten, but about one magnetic run in fifty ended in another state."}, "notes": ["A learned potential took the relaxation's first steps, and DFT finished it. No distortion of lower symmetry was looked for, except any that an order of spins or orbitals brings, so the crystal may be unstable against one.", "The hull is built from a list of measured and predicted phases of these elements, in the same method. Most of those were relaxed by a learned potential and then loosely by DFT, which in a few left the potential's cell as it was.", "In our tests the cohesive energies of 22 transition metals missed by 0.4 eV per atom on average, and a compound carries its elements' errors in proportion.", "The states at the Fermi level are averaged over about 0.1 eV.", "The formation energy is relative to ferromagnetic fcc Co (lower in r²SCAN than its usual form), ferromagnetic fcc Ni and fcc Pd (ferromagnetic in r²SCAN, unlike the real metal; the moments lower that metal by about 10 meV per Pd atom).", "r²SCAN puts the magnetic metals Cr, Fe and Co too low in energy beside many of their compounds, so one that has been made can seem unstable, most of all where that element is among its competing phases. In our tests, the formation energies of CoSb, Co₂P, Zr₂Co, HfCo₂, FeGe, FeSi and Cr₃Si lay about 0.1 to 0.2 eV per atom above measured ones, but those of Pt's alloys with Cr or Fe (CrPt₃, FePt, FePt₃ and Fe₃Pt) lay about as far below.", "r²SCAN can give a metal moments that are too large, or that the real one lacks, and can choose the wrong order."], "values": {"formation_energy_eV_per_atom": 0.03, "energy_above_hull_meV_per_atom": 55, "cohesive_energy_eV_per_atom": 4.36, "band_gap_eV": 0.0, "states_at_fermi_level_per_eV_per_atom": 0.95, "unenhanced_sommerfeld_coefficient_mJ_per_K2_per_mol_of_atoms": 2.23, "density_g_per_cm3": 10.43, "volume_Å3_per_atom": 13.15, "magnetic_order": "ferromagnetic", "kind_of_order_is_decided_in_this_method": true, "net_moment_μB_per_formula_unit": 3.61, "dimensions_of_bonding": 3, "is_polar": false, "nearest_neighbours_Å": {"Co–Pd": 2.6, "Ni–Pd": 2.6}, "neighbours": {"Co": "8 Pd at 2.60 Å and 4 Ni at 2.78 Å [cuboctahedron]", "Ni": "8 Pd at 2.60 Å and 4 Co at 2.78 Å [cuboctahedron]", "Pd": "4 Co at 2.60 Å, 4 Ni at 2.60 Å and 4 Pd at 2.78 Å [cuboctahedron]"}, "shortest_distances_of_other_pairs_Å": {"Co–Co": 3.4, "Ni–Ni": 3.4}, "lowest_mixture_of_other_formulas": [{"formula": "Co2NiPd6", "space_group": "Fmmm", "share_of_atoms": 0.5, "formation_energy_eV_per_atom": -0.027, "structure_is_by_analogy": true}, {"formula": "CoNi", "space_group": "Pmma", "share_of_atoms": 0.278, "formation_energy_eV_per_atom": -0.024, "structure_is_from": "our own calculations"}, {"formula": "NiPd3", "space_group": "P4/mmm", "share_of_atoms": 0.222, "formation_energy_eV_per_atom": -0.023, "structure_is_by_analogy": true}], "energy_above_that_mixture_meV_per_atom": 55}, "structure": {"cell": {"a": 3.932, "c": 3.403}, "sites": [["Co", "1a", 0, 0, 0], ["Ni", "1c", 0.5, 0.5, 0], ["Pd", "2e", 0, 0.5, 0.5]], "relaxed_in": "r²SCAN", "before_relaxation": {"source": "a calculated one from the Alexandria database", "space_group": "P4/mmm", "cell": {"a": 3.838, "c": 3.635}, "sites": [["Co", "1a", 0, 0, 0], ["Ni", "1c", 0.5, 0.5, 0], ["Pd", "2e", 0, 0.5, 0.5]]}}, "notes_on_the_results": {"notes": ["Another structure of this formula, one built by analogy with a form of CoNiPt₂, in space group P4/mmm too but with its atoms arranged differently, lies 19 meV per atom above the crystal."]}, "run_times": {"relaxation_and_ground_state": ["The learned potential PET-OMat, first guess at the structure, which DFT may not use (4 atoms): 9 s on 4 vCPUs (AMD EPYC).", "r²SCAN single point, 16 runs: from 4 s (4 atoms, 588 k-points, light settings) to 25 s (8 atoms, 810 k-points, spin-polarised) on 4 vCPUs (AMD EPYC), summing to 2.6 min.", "r²SCAN single point, 2 runs (spin-polarised): 22 s (8 atoms, 840 k-points) and 28 s (16 atoms, 160 k-points, light settings) on 16 vCPUs (Intel Xeon).", "r²SCAN relaxation, 2 runs (4 atoms, 686 k-points, spin-polarised): 7 s (2 steps) and 11 s (7 steps) on 4 vCPUs (AMD EPYC).", "r²SCAN relaxation, 6 runs (spin-polarised): from 8 s (8 atoms, 384 k-points, 7 steps) to 23 s (8 atoms, 840 k-points, 6 steps) on 16 vCPUs, summing to 90 s.", "r²SCAN single point with band energies (4 atoms, 4,056 k-points, bands at 356 k-points, spin-polarised): 14 s on 16 vCPUs (Intel Xeon).", "Together these used 53 vCPU-minutes."]}}